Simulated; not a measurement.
{"formula": "Sm10Au3As8O10", "space_group": "I4/m", "property": "electric field gradients and quadrupole couplings", "method": {"name": "r²SCAN", "program": "our DFT code", "known_error": "These runs use's own PAW data, which differ from the ground state's."}, "notes": ["The gradients are for atoms at rest. Vzz is the tensor's principal value of largest size. A coupling is the size of eQVzz/h, for the isotope's tabulated quadrupole moment Q (Stone, IAEA, INDC(NDS)-0833, 2021). A site's number counts its element's sites in the structure's order.", "Spin–orbit coupling is left out, which can move the gradients at and beside Au. In our tests it moved some heavy elements' by next to nothing, and Bi's in Bi₂Se₃ by over half.", "In our tests on five metals of lanthanides with 4f in the core, each relaxed in both codes, our DFT code's and VASP's gradients at atoms other than the lanthanide and Pt differed by up to a quarter, and small ones and their asymmetries by more.", "Any hyperfine field from the 4f moments of Sm is left out.", "The remaining notes are on the crystal's structure and ground state.", "Sm is calculated as trivalent, with its 4f electrons held in the core, so their moment and levels are left out. Its PAW file is pslibrary's, regenerated with an added f projector that was set by agreement with VASP.", "The ground state's values with spin–orbit coupling are our DFT code's without it, plus the changes that VASP finds in r²SCAN, since our DFT code can't add it with our PAW files that hold 4f electrons in the core."], "caution": "Some of these results are doubtful; see the notes after them.", "values": {"sites": {"Sm1": {"Vzz_1e21_V_per_m2": null}, "Sm2": {"Vzz_1e21_V_per_m2": null}, "Au1": {"Vzz_1e21_V_per_m2": 25.6, "asymmetry": 0.0, "Vzz_axis": "along c", "isotope": "197Au", "quadrupole_coupling_size_MHz": 339, "highest_NQR_line_MHz": 169}, "Au2": {"Vzz_1e21_V_per_m2": 37.5, "asymmetry": 0.3, "Vzz_axis": "along c", "isotope": "197Au", "quadrupole_coupling_size_MHz": 495, "highest_NQR_line_MHz": 251}, "As1": {"Vzz_1e21_V_per_m2": -24.9, "asymmetry": 0.15, "isotope": "75As", "quadrupole_coupling_size_MHz": 187, "highest_NQR_line_MHz": 93.8}, "As2": {"Vzz_1e21_V_per_m2": -29.0, "asymmetry": 0.76, "isotope": "75As", "quadrupole_coupling_size_MHz": 218, "highest_NQR_line_MHz": 119}, "O1": {"Vzz_1e21_V_per_m2": 0.69, "asymmetry": 0.0, "isotope": "17O", "quadrupole_coupling_size_MHz": 0.425, "highest_NQR_line_MHz": 0.128}, "O2": {"Vzz_1e21_V_per_m2": -0.3, "asymmetry": 0.41, "isotope": "17O", "quadrupole_coupling_size_MHz": 0.187, "highest_NQR_line_MHz": 0.054}}}, "structure": {"cell": {"a": 9.126, "c": 14.411}, "sites": [["Sm", "4e", 0, 0, 0.3369], ["Sm", "16i", 0.0994, 0.2948, 0.1759], ["Au", "2a", 0, 0, 0], ["Au", "4c", 0, 0.5, 0], ["As", "8h", 0.1285, 0.7516, 0], ["As", "8h", 0.2666, 0.4059, 0], ["O", "4d", 0, 0.5, 0.25], ["O", "16i", 0.1005, 0.8027, 0.2543]], "relaxed_in": "r²SCAN", "starting_structure": "a calculated one from the Materials Project"}, "ground_state": {"method": "r²SCAN", "program": "our DFT code", "energy_above_hull_meV_per_atom": 0, "magnetic_order_without_4f_moments": "none"}, "notes_on_the_results": {"notes": ["In 10²¹ V/m², Vzz comes out as +5.23 (asymmetry 0.00) at Sm1 and +10.7 (asymmetry 0.32) at Sm2. That isn't given as a value, since the 4f electrons are frozen as a round shell, which leaves out their own gradient.", "By Löwdin's projections in our DFT code, Au1's d orbitals hold 9.57 electrons, and dxy + dx²−y² − (dxz + dyz)/2 − dz² is −0.19, with z along the axis of Vzz; Au2's d orbitals hold 9.56 electrons, and dxy + dx²−y² − (dxz + dyz)/2 − dz² is −0.14, with z along the axis of Vzz. These counts move charge from anions to cations, so they compare only between sites with like neighbours, and to about 0.03 electron. A positive imbalance makes Vzz more positive, but uneven p orbitals, which aren't counted, often outweigh it.", "The gradient at Au1 and Au2 is less sure than the known error says. Those of linear gold(I) were 11 to 38% too small, and those of square-planar gold(III) up to 1.9 mm/s off, most of all where the measured one is near zero.", "At As1, As2, O1 and O2, a coarser mesh of k-points may change the gradient by up to a quarter, or by 0.04 × 10²¹ V/m² where it is small."]}, "run_times": {"this_property": ["Our DFT code, r²SCAN single point with electric field gradients (31 atoms, 200 k-points): 3.2 min on 4 vCPUs (Intel Xeon).", "Our DFT code, r²SCAN single point with electric field gradients on a coarser k-mesh as a check (31 atoms, 5×5×5 k-mesh): 2.1 min on 4 vCPUs (Intel Xeon).", "Our DFT code, r²SCAN single point (31 atoms, 144 k-points): 36 s on 16 vCPUs (AMD EPYC).", "Together these used 31 vCPU-minutes."]}}